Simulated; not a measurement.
{"formula": "CsYbSe2", "space_group": "P6_3/mmc", "property": "relaxed structure and formation energy", "method": {"name": "r²SCAN+rVV10", "program": "our DFT code", "known_error": "On compounds with a large volume per atom in our tests, it missed measured formation enthalpies by 0.06 eV per atom and volumes by 1.7% on average."}, "notes": ["A learned potential took the relaxation's first steps, and DFT finished it. No distortion of lower symmetry was looked for, except any that an order of spins or orbitals brings, so the crystal may be unstable against one.", "The values with spin–orbit coupling rest on a further run, with no atom moved and the spins started along c. All the others leave it out. In our tests on six compounds, our DFT code and VASP differed by 0.01 eV per atom on average in the coupling's effect on the formation energy.", "The hull is built from a list of measured and predicted phases of these elements, in the same method. Most of those were relaxed by a learned potential and then loosely by DFT, which in a few left the potential's cell as it was.", "The states at the Fermi level are averaged over about 0.1 eV.", "The formation energy is relative to bcc Cs, fcc Yb and trigonal Se.", "r²SCAN binds trivalent Yb too weakly, by about 0.6 eV for each Yb atom beyond its usual error, and divalent YbCl₂ by 0.4, in our tests against measurement. It also puts Yb's filled 4f levels too high, which narrows the gap of a compound of divalent Yb or closes it.", "r²SCAN+rVV10 can give a metal moments that are too large, or that the real one lacks, and can choose the wrong order."], "caution": "Some of these results are doubtful; see the notes after them.", "structure": {"cell": {"a": 4.2, "c": 16.443}, "sites": [["Cs", "2c", "1/3", "2/3", 0.25], ["Yb", "2a", 0, 0, 0], ["Se", "4f", "1/3", "2/3", 0.5915]], "relaxed_in": "r²SCAN+rVV10", "before_relaxation": {"source": "a measured one from the Crystallography Open Database", "space_group": "P6_3/mmc", "cell": {"a": 4.154, "c": 16.508}, "sites": [["Cs", "2c", "1/3", "2/3", 0.25], ["Yb", "2a", 0, 0, 0], ["Se", "4f", "1/3", "2/3", 0.5925]]}}, "values": {"formation_energy_eV_per_atom": -1.815, "energy_above_hull_meV_per_atom": 1, "cohesive_energy_eV_per_atom": 3.92, "band_gap_eV": 0.0, "states_at_fermi_level_per_eV_per_atom": 0.74, "unenhanced_sommerfeld_coefficient_mJ_per_K2_per_mol_of_atoms": 1.74, "density_g_per_cm3": 6.13, "volume_Å3_per_atom": 31.4, "magnetic_order": "antiferromagnetic", "kind_of_order_is_decided_in_this_method": true, "net_moment_μB_per_formula_unit": 0.0, "formation_energy_with_spin_orbit_eV_per_atom": -1.835, "band_gap_with_spin_orbit_eV": 0.0, "states_at_fermi_level_with_spin_orbit_per_eV_per_atom": 0.82, "dimensions_of_bonding": 3, "is_polar": false, "nearest_neighbours_Å": {"Yb–Se": 2.85, "Cs–Se": 3.56}, "neighbours": {"Cs": "6 Se at 3.56 Å [distorted CsSe₆ trigonal prism]", "Yb": "6 Se at 2.85 Å [YbSe₆ octahedron, angles 85 to 95°]", "Se": "3 Yb at 2.85 Å and 3 Cs at 3.56 Å"}, "lowest_mixture_of_other_formulas": [{"formula": "CsYb3Se4", "space_group": "P6_3/mmc", "share_of_atoms": 0.667, "formation_energy_eV_per_atom": -2.135, "structure_is_from": "the Materials Project"}, {"formula": "Cs2Se2", "space_group": "Pbam", "share_of_atoms": 0.333, "formation_energy_eV_per_atom": -1.179, "structure_is_by_analogy": true}], "energy_above_that_mixture_meV_per_atom": 1}, "measured": ["Measured at 153 K: a = 4.154 Å and c = 16.508 Å (Deng and Ibers, Acta Crystallographica E, 2005; COD 2205175). The relaxed volume is 1.8% larger. In the measured cell, the relaxed fractional coordinates put every atom within 0.02 Å of its measured place.", "Measurements find no magnetic order, down to 0.4 K, by magnetisation and heat capacity, on a single crystal (Xing et al., arXiv:1911.12286, 2019).", "The measured effective moment of the f ion is 4.88 μB, along c, fitted from 250 to 300 K, from a Curie–Weiss fit, on a single crystal (Xing et al., arXiv:1911.12286, 2019).", "The measured effective moment of the f ion is 4.34 μB, in the basal plane, fitted from 250 to 300 K, from a Curie–Weiss fit, on a single crystal (Xing et al., arXiv:1911.12286, 2019).", "Measured: volume 30.84 Å³/atom (153 K, diffraction)."], "notes_on_the_results": {"notes": ["Through its 6 Se, Yb shares edges with 6 Yb. That count leaves out Cs.", "Another structure of this formula, one built by analogy with a form of CsYbS₂, in space group R-3m, lies 3 meV per atom above the crystal, which counts as a tie, and has nearly the same volume.", "The relaxed crystal is itself among the listed phases, one from the Materials Project, and the Materials Project or the COD lists a sample in its space group.", "With an open 4f shell on Yb, the crystal may really have a gap: in our tests r²SCAN left none in NaYbS₂, to which HSE06 gave 2.2 eV."]}, "run_times": {"relaxation_and_ground_state": ["Our DFT code, r²SCAN+rVV10 single point, 8 runs (8 atoms): from 14 s (243 k-points, light settings) to 78 s (324 k-points, spin-polarised, light settings) on 4 vCPUs (AMD EPYC), summing to 6.7 min.", "Our DFT code, r²SCAN+rVV10 single point, 13 runs (spin-polarised): from 16 s (8 atoms, 432 k-points, light settings) to 3.0 min (32 atoms, 108 k-points, light settings) on 16 vCPUs (AMD EPYC), summing to 14 min.", "Our DFT code, r²SCAN+rVV10 relaxation (8 atoms, 243 k-points, spin-polarised, 6 steps): 1.9 min on 16 vCPUs (AMD EPYC).", "Our DFT code, r²SCAN+rVV10 single point with band energies (16 atoms, 216 k-points, bands at 118 k-points, spin-polarised): 2.1 min on 16 vCPUs (AMD EPYC).", "Our DFT code, r²SCAN+rVV10 single point with density of states (16 atoms, 40 k-points, 320-point k-mesh for the density of states, spin-polarised): 1.7 min on 16 vCPUs (AMD EPYC).", "Our DFT code, r²SCAN+rVV10+SOC single point with density of states (16 atoms, 40 k-points, 320-point k-mesh for the density of states): 18 min on 16 vCPUs (AMD EPYC).", "Together these used 11 vCPU-hours."]}}